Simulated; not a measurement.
{"series": "On the (10-14) face of a dichloride of the CdCl₂ type, a metal atom takes 2 CH₃ in exchange for the surface's halide", "what_changes": "the compound", "about": "These values are gathered from the members' own records, and the series may have further members that aren't given here. A pair of members is compared in the methods that have both. The methods disagree on it if two put it in opposite orders, each by more than any stated margin, and it's otherwise too close to tell if one is within that margin. Signs are counted likewise. A percentage is null where the mean size is within the margin. Agreement between methods doesn't show that they're right.", "quantities": [{"quantity": "the energy to take up the last ligand from its acid, in eV", "methods_and_checks": ["A model of a step in thermal atomic layer etching. Materials and reagents are varied systematically, so this pair needn't be a known or workable etch. Each value is the energy of its equation's right side less the left, so a large positive one is a very unfavourable step. What isn't in square brackets is a gas. Each gas is the one written molecule, though some would condense or form dimers, as those of Al and Ga do strongly. Plane-wave PAW DFT, with no zero-point terms. Learned potentials proposed the structures, r²SCAN+rVV10 converged them, and any other method is a single point on those. RPBE has no dispersion term, so can put a state that dispersion binds, as it does a large adsorbed molecule, far too high. This sort missed our check against the temperatures at which chlorosilanes and TiCl₄ begin to etch fluoride powders, which tests only an order. Over 17 cases, the energy of an atom's whole removal from one flat face in r²SCAN+rVV10 put 28 of 38 like pairs (74%) in the measured order, where the mark was 75% and chance gives 50%. Those cases rest on seven slabs, and no other ligand or sort of surface was tested. With two or more ligands on the atom, one search alone can miss a far lower form. "], "members": [{"member": "CoCl₂", "note": "[Co with 1 CH₃] + CH₄ → [Co with 2 CH₃] + HCl. In r²SCAN+rVV10 another spin of the surface lies within 0.3 eV, which the other methods didn't calculate and may prefer. In the surface with 2 CH₃ on its Co atom and 2 Cl fewer, the gap has all but closed in r²SCAN+rVV10, and the methods can differ much over that. HSE06-D3(BJ) is less sure here. Its own record lists a doubt.", "r²SCAN+rVV10": 1.99, "HSE06-D3(BJ)": 3.04, "rev-vdW-DF2": 0.89, "RPBE": 1.01}, {"member": "FeCl₂", "note": "[Fe with 1 CH₃] + CH₄ → [Fe with 2 CH₃] + HCl. In r²SCAN+rVV10 another spin of the surface lies within 0.3 eV, which the other methods didn't calculate and may prefer. HSE06-D3(BJ), RPBE and rev-vdW-DF2 are less sure here. Its own record lists a doubt.", "r²SCAN+rVV10": 2.28, "HSE06-D3(BJ)": 4.11, "rev-vdW-DF2": 1.02, "RPBE": 1.1}, {"member": "MgCl₂", "note": "[Mg with 1 CH₃] + CH₄ → [Mg with 2 CH₃] + HCl.", "r²SCAN+rVV10": 2.9, "HSE06-D3(BJ)": 2.86, "rev-vdW-DF2": 2.8, "RPBE": 2.81, "ωB97M-V": 2.87}, {"member": "MnCl₂", "note": "[Mn with 1 CH₃] + CH₄ → [Mn with 2 CH₃] + HCl. By a learned potential, the surface with 2 CH₃ on its Mn atom and 2 Cl fewer is metastable by about 0.2 eV.", "r²SCAN+rVV10": 2.68, "HSE06-D3(BJ)": 2.68, "rev-vdW-DF2": 2.52, "RPBE": 2.54, "ωB97M-V": 2.7}, {"member": "NiCl₂", "note": "[Ni with 1 CH₃] + CH₄ → [Ni with 2 CH₃] + HCl. In r²SCAN+rVV10 another spin of the surface lies within 0.3 eV, which the other methods didn't calculate and may prefer. The Ni ion's spin changes, on which methods differ much. HSE06-D3(BJ), RPBE and rev-vdW-DF2 are less sure here. Its own record lists a doubt.", "r²SCAN+rVV10": 2.01, "HSE06-D3(BJ)": 2.5, "rev-vdW-DF2": 1.2, "RPBE": 0.99}], "agreement": {"margin": 0.03, "all methods but RPBE": {"on_each_member's_sign": {"agree": 5, "disagree": 0}, "on_each_pair's_order": {"agree": 4, "disagree": 6}}, "all methods": {"on_each_member's_sign": {"agree": 5, "disagree": 0}, "on_each_pair's_order": {"agree": 4, "disagree": 6}}, "HSE06-D3(BJ) against r²SCAN+rVV10": {"on_each_member's_sign": {"agree": 5, "disagree": 0}, "on_each_pair's_order": {"agree": 5, "disagree": 4, "too_close_to_tell": 1}, "mean_difference": 0.666, "mean_absolute_difference_as_percent_of_the_mean_size": 28.8, "mean_absolute_difference_in_changes_between_members_as_percent_of_their_mean_size": 192.4}, "rev-vdW-DF2 against r²SCAN+rVV10": {"on_each_member's_sign": {"agree": 5, "disagree": 0}, "on_each_pair's_order": {"agree": 8, "disagree": 1, "too_close_to_tell": 1}, "mean_difference": -0.686, "mean_absolute_difference_as_percent_of_the_mean_size": 28.9, "mean_absolute_difference_in_changes_between_members_as_percent_of_their_mean_size": 130.9}, "ωB97M-V against r²SCAN+rVV10": {"on_each_member's_sign": {"agree": 2, "disagree": 0}, "on_each_pair's_order": {"agree": 1, "disagree": 0}, "mean_difference": -0.005, "mean_absolute_difference_as_percent_of_the_mean_size": 0.9, "mean_absolute_difference_in_changes_between_members_as_percent_of_their_mean_size": 22.7}, "RPBE against r²SCAN+rVV10": {"on_each_member's_sign": {"agree": 5, "disagree": 0}, "on_each_pair's_order": {"agree": 9, "disagree": 0, "too_close_to_tell": 1}, "mean_difference": -0.682, "mean_absolute_difference_as_percent_of_the_mean_size": 28.8, "mean_absolute_difference_in_changes_between_members_as_percent_of_their_mean_size": 122.9}}}, {"quantity": "the energy for the atom to leave with its ligands, in eV", "methods_and_checks": ["A model of a step in thermal atomic layer etching. Materials and reagents are varied systematically, so this pair needn't be a known or workable etch. Each value is the energy of its equation's right side less the left, so a large positive one is a very unfavourable step. What isn't in square brackets is a gas. Each gas is the one written molecule, though some would condense or form dimers, as those of Al and Ga do strongly. Plane-wave PAW DFT, with no zero-point terms. Learned potentials proposed the structures, r²SCAN+rVV10 converged them, and any other method is a single point on those. RPBE has no dispersion term, so can put a state that dispersion binds, as it does a large adsorbed molecule, far too high. This sort missed our check against the temperatures at which chlorosilanes and TiCl₄ begin to etch fluoride powders, which tests only an order. Over 17 cases, the energy of an atom's whole removal from one flat face in r²SCAN+rVV10 put 28 of 38 like pairs (74%) in the measured order, where the mark was 75% and chance gives 50%. Those cases rest on seven slabs, and no other ligand or sort of surface was tested. With two or more ligands on the atom, one search alone can miss a far lower form. "], "members": [{"member": "CoCl₂", "note": "[Co with 2 CH₃] → [vacancy] + Co(CH₃)₂. In the surface with 2 CH₃ on its Co atom and 2 Cl fewer, the gap has all but closed in r²SCAN+rVV10, and the methods can differ much over that. HSE06-D3(BJ) is less sure here. Its own record lists a doubt.", "r²SCAN+rVV10": 2.32, "HSE06-D3(BJ)": 1.42, "rev-vdW-DF2": 2.74, "RPBE": 1.39}, {"member": "FeCl₂", "note": "[Fe with 2 CH₃] → [vacancy] + Fe(CH₃)₂. In r²SCAN+rVV10 another spin of the surface lies within 0.3 eV, which the other methods didn't calculate and may prefer. HSE06-D3(BJ), RPBE and rev-vdW-DF2 are less sure here. Its own record lists a doubt.", "r²SCAN+rVV10": 1.94, "HSE06-D3(BJ)": 1.19, "rev-vdW-DF2": 2.2, "RPBE": 0.84}, {"member": "MgCl₂", "note": "[Mg with 2 CH₃] → [vacancy] + Mg(CH₃)₂.", "r²SCAN+rVV10": 2.34, "HSE06-D3(BJ)": 2.35, "rev-vdW-DF2": 1.95, "RPBE": 0.86, "ωB97M-V": 2.27}, {"member": "MnCl₂", "note": "[Mn with 2 CH₃] → [vacancy] + Mn(CH₃)₂. By a learned potential, the surface with 2 CH₃ on its Mn atom and 2 Cl fewer is metastable by about 0.2 eV.", "r²SCAN+rVV10": 1.88, "HSE06-D3(BJ)": 1.96, "rev-vdW-DF2": 1.53, "RPBE": 0.22, "ωB97M-V": 2.05}, {"member": "NiCl₂", "note": "[Ni with 2 CH₃] → [vacancy] + Ni(CH₃)₂. In r²SCAN+rVV10 another spin of Ni(CH₃)₂ lies within 0.3 eV, which the other methods didn't calculate and may prefer. RPBE and rev-vdW-DF2 are less sure here. Its own record lists a doubt.", "r²SCAN+rVV10": 2.52, "HSE06-D3(BJ)": 2.09, "rev-vdW-DF2": 2.3, "RPBE": 1.14}], "agreement": {"margin": 0.03, "all methods but RPBE": {"on_each_member's_sign": {"agree": 5, "disagree": 0}, "on_each_pair's_order": {"agree": 4, "disagree": 6}}, "all methods": {"on_each_member's_sign": {"agree": 5, "disagree": 0}, "on_each_pair's_order": {"agree": 4, "disagree": 6}}, "HSE06-D3(BJ) against r²SCAN+rVV10": {"on_each_member's_sign": {"agree": 5, "disagree": 0}, "on_each_pair's_order": {"agree": 6, "disagree": 3, "too_close_to_tell": 1}, "mean_difference": -0.398, "mean_absolute_difference_as_percent_of_the_mean_size": 19.7, "mean_absolute_difference_in_changes_between_members_as_percent_of_their_mean_size": 161.9}, "rev-vdW-DF2 against r²SCAN+rVV10": {"on_each_member's_sign": {"agree": 5, "disagree": 0}, "on_each_pair's_order": {"agree": 7, "disagree": 2, "too_close_to_tell": 1}, "mean_difference": -0.056, "mean_absolute_difference_as_percent_of_the_mean_size": 14.9, "mean_absolute_difference_in_changes_between_members_as_percent_of_their_mean_size": 132.7}, "ωB97M-V against r²SCAN+rVV10": {"on_each_member's_sign": {"agree": 2, "disagree": 0}, "on_each_pair's_order": {"agree": 1, "disagree": 0}, "mean_difference": 0.05, "mean_absolute_difference_as_percent_of_the_mean_size": 5.7, "mean_absolute_difference_in_changes_between_members_as_percent_of_their_mean_size": 52.2}, "RPBE against r²SCAN+rVV10": {"on_each_member's_sign": {"agree": 5, "disagree": 0}, "on_each_pair's_order": {"agree": 7, "disagree": 1, "too_close_to_tell": 2}, "mean_difference": -1.31, "mean_absolute_difference_as_percent_of_the_mean_size": 59.5, "mean_absolute_difference_in_changes_between_members_as_percent_of_their_mean_size": 109.5}}}, {"quantity": "the energy of the whole removal from this site, in eV", "methods_and_checks": ["A model of a step in thermal atomic layer etching. Materials and reagents are varied systematically, so this pair needn't be a known or workable etch. Each value is the energy of its equation's right side less the left, so a large positive one is a very unfavourable step. What isn't in square brackets is a gas. Each gas is the one written molecule, though some would condense or form dimers, as those of Al and Ga do strongly. Plane-wave PAW DFT, with no zero-point terms. Learned potentials proposed the structures, r²SCAN+rVV10 converged them, and any other method is a single point on those. RPBE has no dispersion term, so can put a state that dispersion binds, as it does a large adsorbed molecule, far too high. This sort missed our check against the temperatures at which chlorosilanes and TiCl₄ begin to etch fluoride powders, which tests only an order. Over 17 cases, the energy of an atom's whole removal from one flat face in r²SCAN+rVV10 put 28 of 38 like pairs (74%) in the measured order, where the mark was 75% and chance gives 50%. Those cases rest on seven slabs, and no other ligand or sort of surface was tested. With two or more ligands on the atom, one search alone can miss a far lower form. "], "members": [{"member": "CoCl₂", "note": "[surface] + 2 CH₄ → [vacancy] + Co(CH₃)₂ + 2 HCl. HSE06-D3(BJ) is less sure here. Its own record lists a doubt.", "r²SCAN+rVV10": 6.85, "HSE06-D3(BJ)": 7.02, "rev-vdW-DF2": 5.97, "RPBE": 4.7, "ωB97M-V": 7.1}, {"member": "FeCl₂", "note": "[surface] + 2 CH₄ → [vacancy] + Fe(CH₃)₂ + 2 HCl. HSE06-D3(BJ), RPBE and rev-vdW-DF2 are less sure here. Its own record lists a doubt.", "r²SCAN+rVV10": 6.68, "HSE06-D3(BJ)": 7.74, "rev-vdW-DF2": 5.59, "RPBE": 4.26}, {"member": "MgCl₂", "note": "[surface] + 2 CH₄ → [vacancy] + Mg(CH₃)₂ + 2 HCl.", "r²SCAN+rVV10": 8.07, "HSE06-D3(BJ)": 8.02, "rev-vdW-DF2": 7.46, "RPBE": 6.37, "ωB97M-V": 7.93}, {"member": "MnCl₂", "note": "[surface] + 2 CH₄ → [vacancy] + Mn(CH₃)₂ + 2 HCl.", "r²SCAN+rVV10": 7.26, "HSE06-D3(BJ)": 7.33, "rev-vdW-DF2": 6.63, "RPBE": 5.34, "ωB97M-V": 7.41}, {"member": "NiCl₂", "note": "[surface] + 2 CH₄ → [vacancy] + Ni(CH₃)₂ + 2 HCl. In r²SCAN+rVV10 another spin of Ni(CH₃)₂ lies within 0.3 eV, which the other methods didn't calculate and may prefer. The Ni ion's spin changes, on which methods differ much. RPBE and rev-vdW-DF2 are less sure here. Its own record lists a doubt.", "r²SCAN+rVV10": 7.07, "HSE06-D3(BJ)": 7.14, "rev-vdW-DF2": 5.66, "RPBE": 4.49, "ωB97M-V": 7.27}], "agreement": {"margin": 0.03, "all methods but RPBE": {"on_each_member's_sign": {"agree": 5, "disagree": 0}, "on_each_pair's_order": {"agree": 6, "disagree": 4}}, "all methods": {"on_each_member's_sign": {"agree": 5, "disagree": 0}, "on_each_pair's_order": {"agree": 6, "disagree": 4}}, "HSE06-D3(BJ) against r²SCAN+rVV10": {"on_each_member's_sign": {"agree": 5, "disagree": 0}, "on_each_pair's_order": {"agree": 7, "disagree": 3}, "mean_difference": 0.264, "mean_absolute_difference_as_percent_of_the_mean_size": 4.0, "mean_absolute_difference_in_changes_between_members_as_percent_of_their_mean_size": 72.7}, "rev-vdW-DF2 against r²SCAN+rVV10": {"on_each_member's_sign": {"agree": 5, "disagree": 0}, "on_each_pair's_order": {"agree": 9, "disagree": 1}, "mean_difference": -0.924, "mean_absolute_difference_as_percent_of_the_mean_size": 12.9, "mean_absolute_difference_in_changes_between_members_as_percent_of_their_mean_size": 64.6}, "ωB97M-V against r²SCAN+rVV10": {"on_each_member's_sign": {"agree": 4, "disagree": 0}, "on_each_pair's_order": {"agree": 6, "disagree": 0}, "mean_difference": 0.115, "mean_absolute_difference_as_percent_of_the_mean_size": 2.5, "mean_absolute_difference_in_changes_between_members_as_percent_of_their_mean_size": 31.7}, "RPBE against r²SCAN+rVV10": {"on_each_member's_sign": {"agree": 5, "disagree": 0}, "on_each_pair's_order": {"agree": 9, "disagree": 1}, "mean_difference": -2.15, "mean_absolute_difference_as_percent_of_the_mean_size": 30.0, "mean_absolute_difference_in_changes_between_members_as_percent_of_their_mean_size": 70.8}}}, {"quantity": "the energy of the whole removal from the bulk crystal, in eV", "methods_and_checks": ["A model of a step in thermal atomic layer etching. Materials and reagents are varied systematically, so this pair needn't be a known or workable etch. Each value is the energy of its equation's right side less the left, so a large positive one is a very unfavourable step. What isn't in square brackets is a gas. Each gas is the one written molecule, though some would condense or form dimers, as those of Al and Ga do strongly. Plane-wave PAW DFT, with no zero-point terms. Learned potentials proposed the structures, r²SCAN+rVV10 converged them, and any other method is a single point on those. RPBE has no dispersion term, so can put a state that dispersion binds, as it does a large adsorbed molecule, far too high. This sort missed our check against the temperatures at which chlorosilanes and TiCl₄ begin to etch fluoride powders, which tests only an order. Over 17 cases, the energy of an atom's whole removal from one flat face in r²SCAN+rVV10 put 28 of 38 like pairs (74%) in the measured order, where the mark was 75% and chance gives 50%. Those cases rest on seven slabs, and no other ligand or sort of surface was tested. With two or more ligands on the atom, one search alone can miss a far lower form. "], "members": [{"member": "CoCl₂", "note": "[Co's share of the crystal] + 2 CH₄ → Co(CH₃)₂ + 2 HCl. Its own record lists a doubt.", "r²SCAN+rVV10": 6.31, "HSE06-D3(BJ)": 6.35, "rev-vdW-DF2": 5.74, "RPBE": 4.6, "ωB97M-V": 6.37}, {"member": "FeCl₂", "note": "[Fe's share of the crystal] + 2 CH₄ → Fe(CH₃)₂ + 2 HCl. Its own record lists a doubt.", "r²SCAN+rVV10": 6.42, "HSE06-D3(BJ)": 6.45, "rev-vdW-DF2": 5.96, "RPBE": 4.75}, {"member": "MgCl₂", "note": "[Mg's share of the crystal] + 2 CH₄ → Mg(CH₃)₂ + 2 HCl.", "r²SCAN+rVV10": 7.4, "HSE06-D3(BJ)": 7.32, "rev-vdW-DF2": 6.81, "RPBE": 5.92, "ωB97M-V": 7.24}, {"member": "MnCl₂", "note": "[Mn's share of the crystal] + 2 CH₄ → Mn(CH₃)₂ + 2 HCl.", "r²SCAN+rVV10": 6.74, "HSE06-D3(BJ)": 6.73, "rev-vdW-DF2": 6.22, "RPBE": 5.13, "ωB97M-V": 6.79}, {"member": "NiCl₂", "note": "[Ni's share of the crystal] + 2 CH₄ → Ni(CH₃)₂ + 2 HCl. In r²SCAN+rVV10 another spin of Ni(CH₃)₂ lies within 0.3 eV, which the other methods didn't calculate and may prefer. The Ni ion's spin changes, on which methods differ much. Its own record lists a doubt.", "r²SCAN+rVV10": 6.26, "HSE06-D3(BJ)": 6.4, "rev-vdW-DF2": 4.94, "RPBE": 3.99, "ωB97M-V": 6.43}], "agreement": {"margin": 0.03, "all methods but RPBE": {"on_each_member's_sign": {"agree": 5, "disagree": 0}, "on_each_pair's_order": {"agree": 9, "disagree": 1}}, "all methods": {"on_each_member's_sign": {"agree": 5, "disagree": 0}, "on_each_pair's_order": {"agree": 9, "disagree": 1}}, "HSE06-D3(BJ) against r²SCAN+rVV10": {"on_each_member's_sign": {"agree": 5, "disagree": 0}, "on_each_pair's_order": {"agree": 9, "disagree": 1}, "mean_difference": 0.024, "mean_absolute_difference_as_percent_of_the_mean_size": 0.9, "mean_absolute_difference_in_changes_between_members_as_percent_of_their_mean_size": 18.1}, "rev-vdW-DF2 against r²SCAN+rVV10": {"on_each_member's_sign": {"agree": 5, "disagree": 0}, "on_each_pair's_order": {"agree": 10, "disagree": 0}, "mean_difference": -0.692, "mean_absolute_difference_as_percent_of_the_mean_size": 10.4, "mean_absolute_difference_in_changes_between_members_as_percent_of_their_mean_size": 66.1}, "ωB97M-V against r²SCAN+rVV10": {"on_each_member's_sign": {"agree": 4, "disagree": 0}, "on_each_pair's_order": {"agree": 5, "disagree": 1}, "mean_difference": 0.03, "mean_absolute_difference_as_percent_of_the_mean_size": 1.6, "mean_absolute_difference_in_changes_between_members_as_percent_of_their_mean_size": 26.0}, "RPBE against r²SCAN+rVV10": {"on_each_member's_sign": {"agree": 5, "disagree": 0}, "on_each_pair's_order": {"agree": 10, "disagree": 0}, "mean_difference": -1.75, "mean_absolute_difference_as_percent_of_the_mean_size": 26.4, "mean_absolute_difference_in_changes_between_members_as_percent_of_their_mean_size": 62.0}}}]}